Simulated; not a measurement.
{"formula": "Rb2Pt(CN)4", "space_group": "Imma", "property": "dielectric response", "method": {"name": "r²SCAN perturbation theory, at 0 K", "program": "dft", "known_error": "In our tests against measurements, in r²SCAN, electronic permittivities under 5, in transition metals' compounds, were typically 10% off (4 crystals), and static ones under 20 were 4% off (85, mostly measured at room temperature)."}, "notes": ["The indices and the reflectance, at normal incidence, hold well below the gap and above the vibrations, and the polarisability is by Clausius and Mossotti's relation. A single permittivity is a mean over directions, and the single index and the reflectance follow from the mean electronic permittivity. The principal indices are listed lowest first, and the birefringence is their spread.", "Tensors have x along a and y in the plane of a and b, and a Born tensor is that of the atom at its site's listed position, with a row for each direction of the field. An element's sites are numbered in the structure's order.", "The listed frequencies are harmonic, at Γ and transverse, with each degenerate set given once. Stability away from Γ wasn't calculated.", "The values leave out spin–orbit coupling.", "The remaining notes are on the crystal's structure and ground state.", "The gap in r²SCAN is typically 20 to 30% too narrow, by our tests.", "With spin–orbit coupling a gap in r²SCAN is usually too narrow, so it needn't be nearer the real one than the gap without."], "structure": {"cell": {"a": 7.435, "b": 11.167, "c": 11.184}, "sites": [["Rb", "4a", 0, 0, 0], ["Rb", "4e", 0, 0.25, 0.7221], ["Pt", "4c", 0.25, 0.25, 0.25], ["C", "8g", 0.25, 0.0727, 0.25], ["C", "8i", 0.2373, 0.25, 0.0733], ["N", "8g", 0.25, 0.5315, 0.25], ["N", "8i", 0.2206, 0.25, 0.9699]], "relaxed_in": "r²SCAN", "starting_structure": "a measured one from the Crystallography Open Database"}, "values": {"static_permittivity": 5.05, "electronic_permittivity": 2.58, "ionic_permittivity": 2.46, "refractive_index": 1.61, "principal_refractive_indices": [1.555, 1.629, 1.635], "birefringence": 0.081, "reflectance_below_the_gap": 0.054, "electronic_polarisability_Å3_per_formula_unit": 19.1, "static_permittivity_tensor": [[4.57, 0, 0], [0, 4.93, 0], [0, 0, 5.64]], "electronic_permittivity_tensor": [[2.42, 0, 0], [0, 2.67, 0], [0, 0, 2.65]], "born_charges_e": [{"site": "Rb1", "mean": 1.19, "tensor": [[1.11, 0, 0], [0, 1.26, 0.36], [0, 0.4, 1.2]]}, {"site": "Rb2", "mean": 1.43, "tensor": [[1.25, 0, 0], [0, 1.52, 0], [0, 0, 1.5]]}, {"site": "Pt", "mean": -0.38, "tensor": [[0.41, 0, -0.16], [0, -0.77, 0], [-0.06, 0, -0.77]]}, {"site": "C1", "mean": 0.35, "tensor": [[-0.1, 0, -0.01], [0, 0.93, 0], [-0.02, 0, 0.21]]}, {"site": "C2", "mean": 0.36, "tensor": [[-0.09, 0, 0.14], [0, 0.21, 0], [0.07, 0, 0.96]]}, {"site": "N1", "mean": -0.91, "tensor": [[-0.59, 0, -0.08], [0, -1.46, 0], [-0.08, 0, -0.67]]}, {"site": "N2", "mean": -0.92, "tensor": [[-0.59, 0, -0.09], [0, -0.69, 0], [-0.02, 0, -1.46]]}], "infrared_active_frequencies_cm-1": [36, 38, 53, 55, 56, 65, 67, 71, 87, 89, 106, 121, 134, 138, 143, 154, 186, 410, 411, 412, 464, 471, 495, 503, 526, 526, 529, 2169, 2173, 2175], "permittivity_that_each_adds": [0.03, 0.02, 0.1, 0.06, 0.53, 0.12, 0.01, 0.16, 0.21, 0.28, 0.11, 0.04, 0.19, 0.36, 0.2, 0.0, 0.0, 0.0, 0.01, 0.01, 0.0, 0.0, 0.0, 0.0, 0.0, 0.01, 0.01, 0.0, 0.01, 0.01], "other_optical_frequencies_cm-1": [44, 59, 63, 64, 65, 79, 86, 99, 114, 115, 129, 129, 159, 174, 326, 332, 333, 342, 346, 350, 411, 470, 470, 482, 484, 487, 488, 528, 2171, 2187, 2189, 2214, 2220], "highest_polar_longitudinal_frequency_cm-1": 2182}, "ground_state": {"method": "r²SCAN", "program": "dft", "energy_above_hull_meV_per_atom": 0, "magnetic_order": "none"}, "notes_on_the_results": {"notes": ["Of the 2.46 that the ions add to the mean permittivity, 0.53 comes from the vibration at 56 cm⁻¹ (kinetic energy 79% Rb and 14% Pt), 0.36 from that at 138 cm⁻¹ (74% N and 14% Rb) and 0.28 from that at 89 cm⁻¹ (77% Rb and 19% Pt). The lowest vibration that adds 0.1 or more is at 53 cm⁻¹ (95% Rb), and adds 0.10. The polar vibrations' mean frequency, weighted by what each adds and taken over inverse squares, is 78 cm⁻¹. That leaves out those under 53 cm⁻¹, which together add only 0.06.", "The lowest optical vibration's kinetic energy is 80% Pt and 11% Rb, and the highest one's 58% C and 42% N.", "The structure's symmetry forbids piezoelectricity."]}, "run_times": {"this_property": ["r²SCAN DFPT Γ-point phonons, permittivity and Born charges with their ground state (22 atoms, 32 k-points, further k-points of its own for the field's response): 7 s on one H100 GPU."]}}